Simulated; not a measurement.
{"formula": "CrTeS", "space_group": "F-43m", "property": "relaxed structure and formation energy", "method": {"name": "r²SCAN", "program": "dft", "known_error": "On magnetic metals in our tests, it missed measured formation enthalpies by 0.08 eV per atom and volumes by 2% on average. Its competing phases and elements may have used any of our builds. Put on one zero, their energies agreed within 0.13 meV per atom in nine of ten, but about one magnetic run in fifty ended in another state."}, "notes": ["A learned potential took the relaxation's first steps, and DFT finished it. No distortion of lower symmetry was looked for, except any that an order of spins or orbitals brings, so the crystal may be unstable against one.", "The values with spin–orbit coupling rest on a further run, with no atom moved and the spins started along c. All the others leave it out.", "The hull is built from a list of measured and predicted phases of these elements, in the same method. Most of those were relaxed by a learned potential and then loosely by DFT, which in a few left the potential's cell as it was.", "In our tests the cohesive energies of 22 transition metals missed by 0.4 eV per atom on average, and a compound carries its elements' errors in proportion.", "The states at the Fermi level are averaged over about 0.1 eV.", "Our list of phases has no other structure of this formula, so none was compared.", "Without a U, r²SCAN can turn an insulating sulfide or selenide with moments into a metal, as r²SCAN did GaV₄S₈ in our tests, though most such metals had no gap in HSE06 either.", "r²SCAN can give a metal moments that are too large, or that the real one lacks, and can choose the wrong order."], "structure": {"cell": {"a": 10.275}, "sites": [["Cr", "16e", 0.1058, 0.1058, 0.1058], ["Te", "16e", 0.3706, 0.3706, 0.3706], ["S", "16e", 0.8807, 0.8807, 0.8807]], "relaxed_in": "r²SCAN", "before_relaxation": {"source": "a calculated one from the Open Quantum Materials Database", "space_group": "F-43m", "cell": {"a": 9.885}, "sites": [["Cr", "16e", 0.095, 0.095, 0.095], ["Te", "16e", 0.3692, 0.3692, 0.3692], ["S", "16e", 0.8741, 0.8741, 0.8741]]}}, "values": {"formation_energy_eV_per_atom": -0.585, "energy_above_hull_meV_per_atom": 125, "cohesive_energy_eV_per_atom": 3.49, "band_gap_eV": 0.0, "states_at_fermi_level_per_eV_per_atom": 0.53, "unenhanced_sommerfeld_coefficient_mJ_per_K2_per_mol_of_atoms": 1.25, "density_g_per_cm3": 5.18, "volume_Å3_per_atom": 22.6, "magnetic_order": "antiferromagnetic", "kind_of_order_is_decided_in_this_method": true, "net_moment_μB_per_formula_unit": 0.0, "formation_energy_with_spin_orbit_eV_per_atom": -0.587, "band_gap_with_spin_orbit_eV": 0.0, "states_at_fermi_level_with_spin_orbit_per_eV_per_atom": 0.51, "dimensions_of_bonding": 3, "is_polar": false, "nearest_neighbours_Å": {"Cr–S": 2.32, "Cr–Te": 2.74}, "neighbours": {"Cr": "3 S at 2.32 Å, 3 Te at 2.74 Å and 3 Cr at 3.08 Å [CrS₃Te₃ octahedron, angles 79 to 97°]", "Te": "3 Cr at 2.74 Å", "S": "3 Cr at 2.32 Å"}, "lowest_mixture_of_other_formulas": [{"formula": "Cr2S3", "space_group": "R-3", "share_of_atoms": 0.556, "formation_energy_eV_per_atom": -1.044, "structure_is_from": "the Materials Project"}, {"formula": "CrTe3", "space_group": "P2_1/c", "share_of_atoms": 0.444, "formation_energy_eV_per_atom": -0.293, "structure_is_from": "the Materials Project"}], "energy_above_that_mixture_meV_per_atom": 125}, "notes_on_the_results": {"notes": ["Through its 3 Te and 3 S, Cr shares edges with 6 Cr.", "The formation energy is relative to antiferromagnetic bcc Cr, trigonal Te and orthorhombic S₈.", "In its magnetic order, a distortion strains the crystal by up to 1.1% and shifts atoms by up to 0.03 Å, which is averaged out in the structure that is given. Before that averaging, Cr has 3 S (2 at 2.31 and 1 at 2.34 Å)."]}, "run_times": {"relaxation_and_ground_state": ["The learned potential PET-OMat, first guess at the structure, which DFT may not use (12 atoms): 15 s on 4 vCPUs (Intel Xeon).", "r²SCAN single point, 15 runs (12 atoms): from 11 s (6×6×6 k-mesh, light settings) to 33 s (7×7×7 k-mesh, spin-polarised) on 4 vCPUs (AMD EPYC), summing to 5.3 min.", "r²SCAN single point, 15 runs (spin-polarised): from 15 s (12 atoms, 6×6×6 k-mesh, light settings) to 38 s (24 atoms, 245 k-points) on 16 vCPUs (AMD EPYC), summing to 5.2 min.", "r²SCAN relaxation, 7 runs (spin-polarised): from 21 s (12 atoms, 144 k-points, 2 steps) to 61 s (12 atoms, 6×6×6 k-mesh, 10 steps) on 16 vCPUs (AMD EPYC), summing to 4.3 min.", "r²SCAN single point, 2 runs (12 atoms, 4×4×4 k-mesh, spin-polarised, light settings): 42 to 72 s each on 4 vCPUs (AMD EPYC).", "r²SCAN single point with band energies (24 atoms, 245 k-points, bands at 66 k-points, spin-polarised): 94 s on 16 vCPUs (AMD EPYC).", "r²SCAN single point with density of states (24 atoms, 32 k-points, 256-point k-mesh for the density of states, spin-polarised): 33 s on 16 vCPUs (AMD EPYC).", "r²SCAN+SOC single point with density of states (24 atoms, 32 k-points, 256-point k-mesh for the density of states): 7.3 min on 16 vCPUs (AMD EPYC).", "Together these used 5.5 vCPU-hours."]}}